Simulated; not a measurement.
{"formula": "Rb2NaHoF6", "space_group": "Fm-3m", "property": "orbital make-up of the electronic states", "method": {"name": "r²SCAN, with Löwdin's projections of the states", "program": "our DFT code", "known_error": "In our tests on 61 crystals, our DFT code and VASP agreed within 0.05 eV on a centre and 1 point on a share nine times in ten, but another choice of orbitals often changes a share by 10 to 60% of itself, and typically moves a centre by 0.1 eV, or by 0.3 for an early metal's d and 0.7 for a metal's p."}, "notes": ["Our DFT code projects the states on free atoms' orbitals, made orthogonal by Löwdin's method, and our own script averages over energy, so counts and shares are approximate.", "A shell's centre is the mean energy of the middle 80% of its filled states, over all its element's atoms, and its marks are the means around their 10% and 90% points. Its count includes its share of the bonds, so a formally empty shell has one too.", "What a shell has below the lowest energy that is counted, as in the 2s bands of N, O and F, is left out, so its count can be short.", "Energies are from the valence-band top, and states are counted down to −12 eV, or −17 for Rb 4p. A shell may have gaps between its marks, so its centre is a mean and needn't be a level. Weight in a distant band can pull a mark far out, and the centre too.", "The shares of the highest filled and the lowest empty state are means over any states that are degenerate with them. Those within 0.3 eV can differ, since a flatter band nearby can outweigh that state.", "The d shell of Ho is wide enough to take in part of the neighbours' states, so its weight in the filled states can be too high.", "These states are calculated without spin–orbit coupling, which would split Rb 4p.", "The remaining notes are on the crystal's structure and ground state.", "Ho is calculated as trivalent, with its 4f electrons held in the core, so their moment and levels are left out. Its PAW file is pslibrary's, regenerated with an added f projector that was set by agreement with VASP.", "The gap in r²SCAN is usually too narrow, but the 4f levels that are left out, above all Pr's and Tb's, can really lie inside a wide gap, and make the real one narrower still."], "caution": "Some of these results are doubtful; see the notes after them.", "structure": {"cell": {"a": 8.804}, "sites": [["Rb", "8c", 0.25, 0.25, 0.25], ["Na", "4a", 0, 0, 0], ["Ho", "4b", 0.5, 0.5, 0.5], ["F", "24e", 0.2562, 0, 0]], "relaxed_in": "r²SCAN", "starting_structure": "a calculated one from the Materials Project"}, "values": {"filled_shells": {"Rb 4p": {"electrons_per_atom": 6.0, "centre_eV": -6.88, "lower_mark_eV": -7.0, "upper_mark_eV": -6.8}, "Ho 5d": {"electrons_per_atom": 1.1, "centre_eV": -1.34, "lower_mark_eV": -2.9, "upper_mark_eV": -1.0}, "F 2p": {"electrons_per_atom": 5.7, "centre_eV": -0.69, "lower_mark_eV": -1.6, "upper_mark_eV": -0.1}}, "shares_within_0.3_eV_of_the_valence_band_top_percent": {"F 2p": 99, "the rest": 1}, "shares_within_0.3_eV_of_the_conduction_band_bottom_percent": {"F 2p": 1, "the rest": 99}, "shares_of_the_highest_filled_state_percent": {"F 2p": 100}, "shares_of_the_lowest_empty_state_percent": {"the rest": 100}}, "ground_state": {"method": "r²SCAN", "program": "our DFT code", "energy_above_hull_meV_per_atom": 0, "magnetic_order_without_4f_moments": "none"}, "notes_on_the_results": {"notes": ["The highest energy at which Rb 4p holds most of the states is −6.73 eV, and the next band begins 4.70 eV above that.", "The rest of the states lies in shells that aren't named, such as most elements' outer s, or in no orbital, as between the atoms. At the conduction-band bottom it is so large that the named shells are a poor description. Most metals' empty p shells aren't projected on, so their neighbours' counts and shares take in part of that weight."]}, "run_times": {"this_property": ["Our DFT code, r²SCAN single point with density of states (10 atoms, 5×5×5 k-mesh, 11×11×11 k-mesh for the density of states): 5 s on 16 vCPUs (AMD EPYC)."]}}